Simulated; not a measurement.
{"formula": "La4RuZn", "space_group": "C2/c", "property": "Mössbauer parameters", "of": {"nucleus": "99Ru"}, "method": {"name": "r²SCAN", "program": "dft", "known_error": "In our tests its isomer shifts missed 11 measured ones by 0.06 mm/s on average, of a range of 1.9."}, "notes": ["The parameters are for atoms at rest. Velocities are for the γ ray of 89.4 keV. The coupling is eQVzz, for the excited level's tabulated quadrupole moment Q of +231 mb (Stone, IAEA, INDC(NDS)-0833, 2021).", "The isomer shift is against Ru metal, from the density at the nucleus by a straight line that is fitted to the measured shifts of 11 sites. Four of those are complex ions, which we calculated in salts of our own choice. We haven't compared this nucleus's calculated couplings with measured ones."], "values": {"sites": {"Ru": {"isomer_shift_mm_per_s": 0.22, "quadrupole_coupling_mm_per_s": -1.75, "Vzz_1e21_V_per_m2": -22.5, "asymmetry": 0.34, "Vzz_axis": "at 86° to its shortest bond (to La)"}}}, "structure": {"cell": {"a": 9.259, "b": 14.442, "c": 7.207, "beta": 127.37}, "sites": [["La", "8f", 0.177, 0.2327, 0.186], ["La", "8f", 0.2351, 0.0193, 0.7725], ["Ru", "4e", 0, 0.1172, 0.25], ["Zn", "4e", 0, 0.6241, 0.25]], "relaxed_in": "r²SCAN", "starting_structure": "a calculated one from the Alexandria database"}, "ground_state": {"method": "r²SCAN", "program": "dft", "energy_above_hull_meV_per_atom": 86, "magnetic_order": "none"}, "notes_on_the_results": {"notes": ["By Löwdin's projections, Ru's d orbitals hold 7.48 electrons, and dxy + dx²−y² − (dxz + dyz)/2 − dz² is −0.08, with z along the axis of Vzz. These counts move charge from anions to cations, so they compare only between sites with like neighbours, and to about 0.03 electron. A positive imbalance makes Vzz more positive, but uneven p orbitals, which aren't counted, often outweigh it.", "The remaining notes are on the crystal's structure and ground state.", "Another structure of this formula, one built by analogy with a form of La₄MgRu, in space group F-43m, lies 64 meV per atom below the crystal."]}, "run_times": {"this_property": ["r²SCAN single point with electric field gradients, 2 runs (12 atoms): 26 s (245 k-points) and 42 s (540 k-points) on 16 vCPUs (Intel Xeon).", "r²SCAN single point (12 atoms, 245 k-points): 38 s on 16 vCPUs (Intel Xeon).", "Together these used 28 vCPU-minutes."]}}